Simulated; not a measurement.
{"formula": "Pb2(VO)3(SeO3)5", "space_group": "Pnma", "property": "relaxed structure and ground state", "method": {"name": "RPBE", "program": "dft", "in_general": "The crystal is relaxed with density functional theory in a plane-wave PAW code, using RPBE, a GGA functional, with spin. DFT starts from a learned potential's guess (PET-MAD or PET-OMat) where that lies near the starting structure, and from the starting structure too where the guess goes far. A few collinear magnetic orders are tried wherever a moment survives, and the relaxation keeps the starting symmetry unless such an order lowers it. All this is at 0 K, for perfectly ordered crystals, without zero-point energy, spin–orbit coupling, a Hubbard U or long-range dispersion forces.", "caveats": ["Spin–orbit coupling, which is left out, may narrow or close this gap. In our tests on 186 insulators with lead, pooled over methods from PBE and r²SCAN to hybrids and G₀W₀, it took 0.3 eV off the gap in the median, and up to 1.4."]}, "structure": {"cell": {"a": 18.594, "b": 11.047, "c": 9.312}, "sites": [["Pb", "4c", 0.2006, 0.25, 0.1836], ["Pb", "4c", 0.3029, 0.25, 0.6233], ["V", "4c", 0.4877, 0.25, 0.5236], ["V", "8d", 0.1524, 0.5082, 0.4664], ["Se", "4c", 0.0699, 0.25, 0.5991], ["Se", "8d", 0.0458, 0.0224, 0.1792], ["Se", "8d", 0.2003, 0.5048, 0.8065], ["O", "4c", 0.0495, 0.25, 0.7745], ["O", "4c", 0.4423, 0.25, 0.3763], ["O", "8d", 0.0594, 0.114, 0.0304], ["O", "8d", 0.0873, 0.6016, 0.4805], ["O", "8d", 0.0799, 0.6173, 0.1216], ["O", "8d", 0.1162, 0.0798, 0.2843], ["O", "8d", 0.1335, 0.1309, 0.5935], ["O", "8d", 0.218, 0.5572, 0.6316], ["O", "8d", 0.2421, 0.6238, 0.8952], ["O", "8d", 0.2303, 0.5996, 0.3364]], "relaxed_in": "RPBE", "starting_structure": "a measured one from the Crystallography Open Database", "before_relaxation": {"space_group": "Pnma", "cell": {"a": 17.013, "b": 10.71, "c": 9.059}, "sites": [["Pb", "4c", 0.1918, 0.25, 0.1327], ["Pb", "4c", 0.2823, 0.25, 0.644], ["V", "4c", 0.4787, 0.25, 0.5202], ["V", "8d", 0.1573, 0.5075, 0.4729], ["Se", "4c", 0.0622, 0.25, 0.6052], ["Se", "8d", 0.0455, 0.0188, 0.1835], ["Se", "8d", 0.1869, 0.519, 0.8268], ["O", "4c", 0.0421, 0.25, 0.7823], ["O", "4c", 0.4294, 0.25, 0.3704], ["O", "8d", 0.058, 0.1164, 0.0352], ["O", "8d", 0.0869, 0.605, 0.4687], ["O", "8d", 0.0887, 0.6137, 0.1181], ["O", "8d", 0.1191, 0.0821, 0.2867], ["O", "8d", 0.1292, 0.1309, 0.6037], ["O", "8d", 0.2156, 0.5633, 0.6531], ["O", "8d", 0.2422, 0.6227, 0.9207], ["O", "8d", 0.2488, 0.6019, 0.3646]]}}, "values": {"volume_Å3_per_atom": 17.08, "density_g_per_cm3": 4.34, "formation_energy_eV_per_atom": -1.237, "band_gap_eV": 1.24, "least_direct_gap_eV": 1.24, "magnetic_order": "antiferromagnetic", "net_spin_moment_μB_per_formula_unit": 0.0, "largest_atomic_spin_moment_μB": 0.67}, "measured": ["The calculation began from the structure of COD 4315914 (Li et al., Inorganic Chemistry, 2010, doi:10.1021/ic100462r)."], "notes_on_the_results": {"notes": ["Relaxed Pb₂(VO)₃(SeO₃)₅: space group Pnma, 112 atoms in the primitive cell, 17.08 Å³ per atom, 4.34 g/cm³", "Neighbours: Pb1 and Pb2 have 6 O at 2.62 to 2.68 Å. V1 has 6 O (1 at 1.61 and 5 at 2.07 to 2.20 Å) [VO₆ octahedron, uneven bonds, angles 83 to 98°]. V2 has 5 O (1 at 1.60 and 4 at 1.97 to 2.14 Å) [VO₅ square pyramid; 1 more O at 2.53 Å]. Se1, Se2 and Se3 have 3 O at 1.68 to 1.77 Å [SeO₃ trigonal pyramid]. O1, O3 and O7 have 1 Se at 1.68 to 1.77 Å and 1 V at 1.97 to 2.20 Å (Se–O–V 122 to 162°). O2 and O4 have 1 V at 1.60 to 1.61 Å. O5, O6, O8 and O10 have 1 Se at 1.75 to 1.76 Å, 1 V at 2.04 to 2.14 Å (Se–O–V 106 to 122°) and 1 Pb at 2.62 to 2.66 Å. O9 has 1 Se at 1.74 Å and 2 Pb at 2.64 and 2.68 Å. The shortest Pb–V distance is 3.56 Å.", "DFT ends in this structure from a learned potential's guess, which lay near the starting structure.", "Formation energy: −1.237 eV per atom, from fcc Pb (space group Fm-3m), bcc V (space group Im-3m), trigonal Se (space group P3_121) and O₂ molecules.", "Magnetism: undecided, since the lowest states are too close to rank with confidence. One has a net moment of 1.0 μB per formula unit, and the results here are for another, which is antiferromagnetic, with no net moment. Spins are parallel out to 5.34 Å, and opposed in all of the V1–V1 pairs at 5.56 Å and in all of the V1–V2 pairs at 5.56 Å. The moments within atomic spheres, whose radii are about 0.4 of each atom's shortest bond and so grow with it, are V1 ±0.67, V2 ±0.66, O2 ±0.09, O4 ±0.09 μB. A doubled cell would be over our limit of 160 atoms, so spins that are one cell apart were parallel in every start.", "This is the lowest state found from 52 collinear starts. On the structure relaxed from parallel spins, rougher runs with fewer k-points give the states these energies in meV per V, by the share of pairs that are opposed: this order (none of V2–V2 at 5.34 Å, all of V1–V1 at 5.56 Å, half of V2–V2 at 5.70 Å and all at 5.91 Å), −1.1; half of V2–V2 at 5.34 Å, all of V1–V1 at 5.56 Å, half of V2–V2 at 5.70 Å and all at 5.91 Å, −1.1; all of V2–V2 at 5.34 Å, all of V1–V1 at 5.56 Å, all of V2–V2 at 5.70 Å and all at 5.91 Å, −1.1; parallel, 0. With each relaxed and with the full k-points, this state lies 1.2 meV per V below parallel spins. In the rougher runs, an opposed order at −1.1 meV per V has a gap in RPBE that is 0.15 eV wider than parallel spins'. The list leaves out further states, from −1.1 up.", "Band gap (RPBE): 1.24 eV, direct, at the zone-boundary point k = (0, 0.5, 0). The valence bands are as high at the zone-boundary point k = (0, 0.5, 0.5), to within 0.01 eV. Spin–orbit coupling, which is left out, may narrow or close this gap. In our tests on 186 insulators with lead, pooled over methods from PBE and r²SCAN to hybrids and G₀W₀, it took 0.3 eV off the gap in the median, and up to 1.4. Here k is in the reciprocal axes of the conventional cell."]}, "run_times": {"this_calculation": ["The learned potential PET-OMat, first guess at the structure, which DFT may not use (112 atoms): 21 s on 4 vCPUs (AMD EPYC).", "RPBE single point, 52 runs (112 atoms, spin-polarised): from 36 s (4 k-points, light settings) to 6.3 min (8 k-points) on 16 vCPUs, summing to 78 min.", "RPBE single point (112 atoms, 4 k-points, light settings): 67 s on 4 vCPUs (Intel Xeon).", "RPBE relaxation, 7 runs (112 atoms, spin-polarised): from 3.8 min (24 k-points, 3 steps) to 21 min (24 k-points, 5 steps) on 16 vCPUs, summing to 55 min.", "RPBE single point with band energies, 2 runs (112 atoms, 24 k-points, spin-polarised): 12 min (bands at 35 k-points) and 12 min (bands at 43 k-points) on 16 vCPUs (Intel Xeon).", "Together these used 42 vCPU-hours."]}}